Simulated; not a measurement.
{"formula": "TiO2", "space_group": "Pbcn", "property": "surface energy and band edges", "of": {"face": "(1 1 0)", "termination": "O, with Ti at 0.60 Å beneath it as cut"}, "method": {"name": "r²SCAN on a slab, with HSE06 for the band edges that are marked so", "program": "dft", "known_error": "In our tests on ten faces, ionisation energies were on average 0.4 eV off in HSE06 and 0.8 in r²SCAN, and up to 1.1 and 1.7 too low (MgO), and seven faces' affinities 0.3 and 0.4 eV off on average, and up to 0.9 and 1.2; the surface energy is untested."}, "notes": ["The band edges are the crystal's own, and leave out the face's states in the gap.", "The cut breaks 11.4 Ti–O (1.87 Å) bonds per nm², for the two new faces together.", "The slab is bare and stoichiometric. A learned potential (PET-OMat) chose its cut and starting positions, from which r²SCAN relaxed it, with its middle held. A reconstruction may have been missed.", "The remaining notes are on the crystal's structure and ground state.", "A real form can lie above another if it is made at high pressure or temperature. DFT can also misrank two forms, as r²SCAN puts rutile above anatase, and hcp Co above bcc.", "In a wide-gap oxide of Ti, V, Nb, Ta, Mo or W, the gap in r²SCAN is typically 0 to 15% below the measured edge of absorption, by our tests."], "caution": "Some of these results are doubtful; see the notes after them.", "structure": {"cell": {"a": 4.545, "b": 5.513, "c": 4.894}, "sites": [["Ti", "4c", 0, 0.1757, 0.25], ["O", "8d", 0.2289, 0.1182, 0.5808]], "relaxed_in": "r²SCAN", "starting_structure": "a measured one from the Crystallography Open Database", "slab": {"atoms": 60, "thickness_A": 17.5, "surface_cell": {"a": 4.89, "b": 7.15, "gamma": 90.0}}}, "values": {"surface_energy_J_per_m2": 1.21, "ionisation_energy_eV": 7.63, "electron_affinity_eV": 4.58, "ionisation_energy_hse06_eV": 8.35, "electron_affinity_hse06_eV": 4.16, "gap_at_face_eV": 2.89, "filled_surface_states_above_valence_top_eV": 0.16, "tensile_surface_stress_averaged_over_directions_N_per_m": -2.3, "outer_atoms_move_out_from_slab_middle_A": {"O": -0.08}}, "measured": ["Measured on TiO2 (phase not stated): electron affinity 4.8 eV (single crystal, (110) face, derived from measured work function minus bulk Fermi level depth, UPS and conductivity).", "Measured on TiO2 (P42/mnm): ionisation energy 8 eV ((110) face).", "Measured on TiO2 (P42/mnm): ionisation energy 8.2 eV ((110) face).", "Measured on TiO2 (rutile, P42/mnm): mean surface energy 2.2 J/m² (calorimetry).", "Measured on TiO2 (rutile, P42/mnm): mean surface energy 2.2 J/m² (surface enthalpy)."], "ground_state": {"method": "r²SCAN", "program": "dft", "energy_above_hull_meV_per_atom": 8, "magnetic_order": "none"}, "notes_on_the_results": {"notes": ["The surface stress isn't converged with thickness: a thinner slab gives -3.8 N/m.", "Another cut of this face gives 1.17 J/m².", "The remaining notes are on the crystal's structure and ground state.", "The crystal lies 8 meV per atom above another structure of this formula, a measured one (COD 7206075) in space group I4_1/amd."]}, "run_times": {"this_property": ["The learned potential PET-OMat, first guess at the structure, which DFT may not use (12 atoms): 9 s on 4 vCPUs (AMD EPYC).", "The learned potential PET-OMat, screening and relaxations of candidate slabs, 4 runs (at most 128 atoms): from 47 s (1 face) to 9.0 min (14 faces) on 16 vCPUs, summing to 12 min.", "r²SCAN relaxation in a fixed cell, 8 runs (cell with vacuum): from 9 s (24 atoms, 16 k-points, 4 steps) to 21 s (60 atoms, 12 k-points, 10 steps) on 16 vCPUs (AMD EPYC), summing to 1.8 min.", "r²SCAN single point, 10 runs: from 4 s (12 atoms, 5×5×5 k-mesh) to 18 s (36 atoms, 15 k-points, cell with vacuum) on 4 vCPUs, summing to 2.0 min.", "r²SCAN single point, 5 runs (cell with vacuum): from 10 s (36 atoms, 25 k-points) to 16 s (60 atoms, 20 k-points) on 16 vCPUs (AMD EPYC), summing to 64 s.", "r²SCAN single point with band energies, 4 runs (cell with vacuum): from 18 s (36 atoms, 25 k-points, bands at 38 k-points) to 32 s (60 atoms, 20 k-points, bands at 28 k-points) on 16 vCPUs (AMD EPYC), summing to 96 s.", "r²SCAN single point with band energies (12 atoms, 54 k-points, bands at 1 k-point): 4 s on 4 vCPUs (AMD EPYC).", "HSE06 single point with band energies (12 atoms, 54 k-points, bands at 4 k-points): 10 s on 16 vCPUs (AMD EPYC).", "HSE06 single point, 4 runs (cell with vacuum): from 67 s (24 atoms, 9 k-points) to 3.8 min (36 atoms, 6 k-points) on 16 vCPUs (AMD EPYC), summing to 9.8 min.", "Together these used 7.2 vCPU-hours.", "These runs were for 4 cuts of its faces together."]}}